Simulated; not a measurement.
{"formula": "Rh3Zn3Sb", "space_group": "R-3m", "property": "electric field gradients and quadrupole couplings", "method": {"name": "r²SCAN", "program": "dft", "known_error": "In our tests on 74 crystals, 83 quadrupole couplings of various elements lay typically 10% from the measured ones, and within 25% four times in five, though small ones can be far off."}, "notes": ["The gradients are for atoms at rest. Vzz is the tensor's principal value of largest size. A coupling is the size of eQVzz/h, for the isotope's tabulated quadrupole moment Q (Stone, IAEA, INDC(NDS)-0833, 2021).", "Spin–orbit coupling is left out, which can move the gradients at and beside Sb. In our tests it moved some heavy elements' by next to nothing, and Bi's in Bi₂Se₃ by over half."], "caution": "Some of these results are doubtful; see the notes after them.", "values": {"sites": {"Rh": {"Vzz_1e21_V_per_m2": 2.62, "asymmetry": 0.28}, "Zn": {"Vzz_1e21_V_per_m2": 6.83, "asymmetry": 0.36, "isotope": "67Zn", "quadrupole_coupling_size_MHz": 20.1, "highest_NQR_line_MHz": 5.89}, "Sb": {"Vzz_1e21_V_per_m2": 8.51, "asymmetry": 0.0, "Vzz_axis": "along c", "isotope": "121Sb", "quadrupole_coupling_size_MHz": 112, "highest_NQR_line_MHz": 33.5}}}, "structure": {"cell": {"a": 8.561, "c": 5.2}, "sites": [["Rh", "9d", 0.5, 0, 0.5], ["Zn", "9e", 0.5, 0, 0], ["Sb", "3a", 0, 0, 0]], "relaxed_in": "r²SCAN", "starting_structure": "a calculated one from the Alexandria database"}, "ground_state": {"method": "r²SCAN", "program": "dft", "energy_above_hull_meV_per_atom": 70, "magnetic_order": "none"}, "notes_on_the_results": {"notes": ["By Löwdin's projections, Sb's p orbital along the axis of Vzz holds 1.24 electrons, and the two across it 1.18 each on average. These counts move charge from anions to cations, so they compare only between sites with like neighbours, and to about 0.03 electron. In our tests an imbalance of under 0.2 electron followed the gradient poorly.", "At Rh and Zn, a coarser mesh of k-points may change the gradient by up to a quarter, or by 0.04 × 10²¹ V/m² where it is small."]}, "run_times": {"this_property": ["r²SCAN single point with electric field gradients (7 atoms, 16×16×16 k-mesh): 14 s on 16 vCPUs (AMD EPYC).", "r²SCAN single point with electric field gradients (7 atoms, 12×12×12 k-mesh): 24 s on 4 vCPUs (AMD EPYC).", "r²SCAN single point (7 atoms, 10×10×10 k-mesh): 26 s on 4 vCPUs (AMD EPYC).", "Together these used 7.1 vCPU-minutes."]}}